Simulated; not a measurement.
{"layers_of": "Ni", "formula": "Ni", "series": "Only the coverage changes.", "face": "Ni₂Al₃(10-11)", "about": "Part of a network of reactions for the thermal atomic layer deposition of Ni2Al3 on itself. The slab was cut from the crystal at rev-vdW-DF2's lattice (a = 4.023, c = 4.895 Å), and is 8.5 Å thick, with its lowest 56% of atoms held and Al outermost. In rev-vdW-DF2 it had the lowest surface energy of 27 endings of 9 low-index faces that aren't polar, each in its smallest cell, at chemical potentials midway between those of the film's equilibria with its two neighbouring solids. In rev-vdW-DF2's tests of this slab with Cl, CO and an adatom, a finer k-mesh than the energies' moved an energy of adsorption by up to 0.01 eV (0.9%), a wider cell (where the site was the same) by 0.01 eV (0.9%), and more held layers by 0.04 eV (2.9%), where the percentages are of those energies' mean size.", "method": "Plane-wave PAW DFT in our DFT code. rev-vdW-DF2 made the structures and vibrations, from starts that learned potentials proposed, and r²SCAN+rVV10, optB88-vdW and RPBE are single points on those structures. optB88-vdW is close kin to rev-vdW-DF2, so their agreement shows little. RPBE has no dispersion, so it binds large fragments too weakly, to the slab and to each other. A star marks what is adsorbed. Energies are electronic, with no zero-point energy unless they say so. PET-MAD ran with D3 dispersion. The slab is Al60Ni30, with its lowest 50 atoms held, in a cell of 1.21 nm² by 25 Å, with a dipole correction. Its k-mesh is 2×2 shifted for structures and 3×3 for energies, which are extrapolated from a Gaussian smearing of 0.2 eV. Each energy had a search for lower electronic states. rev-vdW-DF2's also tested for a magnet, and the other methods have spin only where it found one. But r²SCAN+rVV10, which favours magnets, was tried with spin on this layer in any case. Each layer is the lowest that was found with every copy whole and touching the slab, and with no atom of the slab over about 1.8 Å from its site. It has to repeat with the cell, so an order that doesn't fit is missed. Copies may not come within bonding distance, of about 1.25 single bonds, except by metal, Si or B atoms, or as bare P. Nothing here tests a layer against breaking up, or against a compound of the film.", "known_errors": ["Against 9 binding energies of H, O and small molecules on Ru, Rh and Ir, derived from measurements, the mean absolute error was 0.33 eV (29% of the mean size) in rev-vdW-DF2, 0.49 (43%) in r²SCAN+rVV10, 0.33 (29%) in optB88-vdW and 0.29 (25%) in RPBE. In rev-vdW-DF2, all of them were too strong. RPBE's error is mostly that of NH₃ and two alkanes, which it binds too weakly or not at all. In rev-vdW-DF2, 7 differences between them of over 0.2 eV (0.61 on average) were 25% off, and 100% had the right sign. So rev-vdW-DF2 missed our pass mark (0.2 eV and 25%, with differences under 50% off and 85% right in sign). Trends between faces are barely tested. No measured case had a halogen, a precursor or a large ligand, or was on Mo or a compound.", "Against the 7 densest layers seen in vacuum on Ru and Rh, the mean absolute error was 0.10 of a layer (17% of the mean size) in rev-vdW-DF2, 0.14 (23%) in r²SCAN+rVV10, 0.10 (17%) in optB88-vdW and 0.08 (14%) in RPBE. Ours end where one more molecule binds by under 30 kT, partly at assumed temperatures, and Cl's and Br's were 56% and 31% too dense in rev-vdW-DF2, though slow sticking may limit the measured ones. Against 2 measured falls of binding with coverage on Ru, the mean absolute error was 0.18 eV (41% of the mean size) in rev-vdW-DF2, 0.15 (34%) in r²SCAN+rVV10, 0.18 (40%) in optB88-vdW and 0.07 (16%) in RPBE. So rev-vdW-DF2 met our pass mark (20% in the layers, and 0.2 eV and 50% in the falls). No measured case was of a large ligand, or on Mo or a compound.", "For 42 random fragments and faces, a search twice as long from another seed differed by 0.010 eV a copy on average over 216 counts (4% of their mean change with coverage), and 0.24 at worst, where no atom of the slab had moved by over 0.8 Å. Where one had, it was 0.037 eV a copy on average over 69 counts (11% of their mean change with coverage), and 0.23 at worst.", "In 54 random cases with no spin in the narrower cells, VASP's r²SCAN+rVV10 gave the changes in a copy's mean energy with coverage within 0.011 eV of this program's on average (2.4% of their mean size), and 0.05 eV at worst."], "search": "At each count the learned potential PET-MAD began 64 to 96 relaxations, of ordered and random arrangements and of changes to the lowest. Another learned potential also ranked the lowest, with short anneals. DFT relaxed up to 4 of each count, and a lower one may exist.", "reaction": "Ni(solid) → Ni*", "how_to_read": "A further copy's energy is the mean for those added since the row before. Structures have z from the clean slab's highest atom. Only the last listed copy vibrates, with everything else still, and it needn't be a typical one.", "clean_face_in_rev-vdW-DF2": {"sides_Å": [[11.72, 0.0], [-5.55, 10.32]], "repeats_of_its_smallest_cell": 5, "work_function_eV": 3.87, "highest_atoms_Å": "Ni -1.27 9.65 -1.27; Ni 0.83 1.39 -1.27; Ni 2.19 7.58 -1.27; Ni 5.64 5.52 -1.28; Ni 9.09 3.45 -1.27; Ni 6.43 2.92 -1.21; Ni 2.98 4.98 -1.21; Ni 9.88 0.86 -1.21; Ni -3.93 9.11 -1.21; Ni -0.48 7.05 -1.21; Al 5.34 1.11 0.00; Al 1.90 3.17 0.00; Al 3.25 9.36 0.00; Al 6.70 7.30 0.00; Al -1.56 5.23 0.00; Al 7.98 1.59 -0.06; Al 4.53 3.67 -0.06; Al 5.88 9.85 -0.06; Al -2.38 7.78 -0.06; Al 1.07 5.72 -0.06; Al 0.63 8.89 -0.01; Al 2.72 0.63 0.00; Al 4.08 6.82 0.00; Al 7.53 4.76 -0.01; Al -0.73 2.70 -0.01"}, "layers": [{"copies": 1, "per_nm²": 0.8, "each_further_copy_eV": {"rev-vdW-DF2": -0.06, "r²SCAN+rVV10": 0.14, "optB88-vdW": -0.13, "RPBE": -0.2, "range": "0.34 eV, 257% of their mean size (0.27 eV without RPBE)", "signs": "differ"}, "in_rev-vdW-DF2": {"copies_by_their_bonds": {"Ni to 4 Al": 1}, "bonds_to_the_slab_Å": {"Ni–Al": "2.32 to 2.37"}, "mean_bader_charge_e": -1.87, "work_function_eV": 3.97, "largest_move_of_a_slab_atom_Å": 0.23, "the_last_copy's_wavenumbers_cm-1": "156 167 194", "structure_Å": "Ni 0.18 4.21 1.40"}}, {"copies": 5, "per_nm²": 4.1, "each_further_copy_eV": {"rev-vdW-DF2": -0.23, "r²SCAN+rVV10": -0.08, "optB88-vdW": -0.27, "RPBE": -0.36, "range": "0.28 eV, 119% of their mean size (0.19 eV without RPBE)", "signs": "agree"}, "mean_of_all_copies_eV": {"rev-vdW-DF2": -0.19, "r²SCAN+rVV10": -0.04, "optB88-vdW": -0.24, "RPBE": -0.33}, "in_rev-vdW-DF2": {"copies_by_their_bonds": {"Ni to 4 Al": 3, "Ni to 4 Al and 1 Ni": 2}, "bonds_to_the_slab_Å": {"Ni–Al": "2.34 to 2.42", "Ni–Ni": "2.68 to 2.75"}, "to_the_nearest_other_copy_Å": "2.53 to 4.21", "contacts_of_bonding_length_between_copies": {"Ni–Ni": 4}, "mean_bader_charge_e": -1.48, "work_function_eV": 4.47, "largest_move_of_a_slab_atom_Å": 0.45, "the_last_copy_is_bonded": "Ni to 4 Al and 1 Ni", "the_last_copy's_wavenumbers_cm-1": "177 182 194", "structure_Å": "Ni 2.35 7.85 1.33; Ni 1.74 10.31 1.36; Ni 0.19 4.24 1.44; Ni 4.80 8.49 1.36; Ni 4.19 10.94 1.32"}}, {"copies": 8, "per_nm²": 6.6, "each_further_copy_eV": {"rev-vdW-DF2": -0.11, "r²SCAN+rVV10": 0.04, "optB88-vdW": -0.16, "RPBE": -0.22, "range": "0.26 eV, 196% of their mean size (0.20 eV without RPBE)", "signs": "differ"}, "mean_of_all_copies_eV": {"rev-vdW-DF2": -0.16, "r²SCAN+rVV10": -0.01, "optB88-vdW": -0.21, "RPBE": -0.29}, "in_rev-vdW-DF2": {"copies_by_their_bonds": {"Ni to 4 Al": 5, "Ni to 4 Al and 1 Ni": 3}, "bonds_to_the_slab_Å": {"Ni–Al": "2.30 to 2.47", "Ni–Ni": "2.71 to 2.78"}, "to_the_nearest_other_copy_Å": "2.63 to 2.73", "contacts_of_bonding_length_between_copies": {"Ni–Ni": 6}, "mean_bader_charge_e": -1.38, "work_function_eV": 4.47, "largest_move_of_a_slab_atom_Å": 0.28, "the_last_copy_is_bonded": "Ni to 4 Al", "the_last_copy's_wavenumbers_cm-1": "144 170 193", "structure_Å": "Ni 1.60 10.28 1.40; Ni 0.25 4.35 1.37; Ni 2.21 7.62 1.33; Ni -0.49 6.86 1.33; Ni 2.82 4.89 1.33; Ni 3.56 2.32 1.38; Ni -3.09 6.30 1.38; Ni 4.84 8.34 1.40"}}, {"copies": 10, "per_nm²": 8.3, "each_further_copy_eV": {"rev-vdW-DF2": -0.15, "r²SCAN+rVV10": -0.04, "optB88-vdW": -0.15, "RPBE": -0.25, "range": "0.21 eV, 142% of their mean size (0.11 eV without RPBE)", "signs": "agree"}, "mean_of_all_copies_eV": {"rev-vdW-DF2": -0.16, "r²SCAN+rVV10": -0.02, "optB88-vdW": -0.2, "RPBE": -0.28}, "in_rev-vdW-DF2": {"copies_by_their_bonds": {"Ni to 4 Al": 5, "Ni to 4 Al and 1 Ni": 5}, "bonds_to_the_slab_Å": {"Ni–Al": "2.30 to 2.57", "Ni–Ni": "2.65 to 2.77"}, "to_the_nearest_other_copy_Å": "2.59 to 2.68", "contacts_of_bonding_length_between_copies": {"Ni–Ni": 10}, "mean_bader_charge_e": -1.24, "work_function_eV": 4.67, "largest_move_of_a_slab_atom_Å": 0.39, "the_last_copy_is_bonded": "Ni to 4 Al and 1 Ni", "the_last_copy's_wavenumbers_cm-1": "158 171 179", "structure_Å": "Ni 1.70 10.31 1.42; Ni 0.17 4.33 1.39; Ni 2.22 7.65 1.33; Ni -0.50 6.87 1.33; Ni 2.80 4.87 1.34; Ni 3.55 2.32 1.39; Ni -3.01 6.16 1.39; Ni 4.76 8.50 1.41; Ni 9.28 3.62 1.33; Ni -1.98 0.71 1.31"}}, {"copies": 13, "per_nm²": 10.8, "each_further_copy_eV": {"rev-vdW-DF2": -0.13, "r²SCAN+rVV10": -0.03, "optB88-vdW": -0.13, "RPBE": -0.27, "range": "0.24 eV, 171% of their mean size (0.10 eV without RPBE)", "signs": "too near zero to tell"}, "mean_of_all_copies_eV": {"rev-vdW-DF2": -0.15, "r²SCAN+rVV10": -0.02, "optB88-vdW": -0.18, "RPBE": -0.28}, "in_rev-vdW-DF2": {"copies_by_their_bonds": {"Ni to 4 Al": 8, "Ni to 4 Al and 1 Ni": 5}, "bonds_to_the_slab_Å": {"Ni–Al": "2.33 to 2.51", "Ni–Ni": "2.70 to 2.78"}, "to_the_nearest_other_copy_Å": "2.68 to 2.84", "contacts_of_bonding_length_between_copies": {"Ni–Ni": 9}, "mean_bader_charge_e": -1.1, "work_function_eV": 4.78, "largest_move_of_a_slab_atom_Å": 0.42, "the_last_copy_is_bonded": "Ni to 4 Al", "the_last_copy's_wavenumbers_cm-1": "138 165 176", "structure_Å": "Ni 2.94 4.92 1.39; Ni -0.50 7.01 1.39; Ni 7.70 8.89 1.36; Ni 6.39 2.83 1.38; Ni 9.22 3.73 1.38; Ni 5.69 5.60 1.40; Ni 2.25 7.70 1.40; Ni -1.20 9.78 1.38; Ni 5.08 8.23 1.44; Ni 6.97 0.13 1.45; Ni 3.77 2.19 1.44; Ni 0.13 4.38 1.43; Ni -3.25 6.32 1.42"}}, {"copies": 15, "per_nm²": 12.4, "each_further_copy_eV": {"rev-vdW-DF2": -0.11, "r²SCAN+rVV10": -0.05, "optB88-vdW": -0.1, "RPBE": -0.24, "range": "0.19 eV, 152% of their mean size (0.06 eV without RPBE)", "signs": "agree"}, "mean_of_all_copies_eV": {"rev-vdW-DF2": -0.15, "r²SCAN+rVV10": -0.02, "optB88-vdW": -0.17, "RPBE": -0.27}, "in_rev-vdW-DF2": {"copies_by_their_bonds": {"Ni to 4 Al": 10, "Ni to 4 Al and 1 Ni": 5}, "bonds_to_the_slab_Å": {"Ni–Al": "2.38 to 2.46", "Ni–Ni": "2.75"}, "to_the_nearest_other_copy_Å": "2.81 to 2.82", "mean_bader_charge_e": -1.05, "work_function_eV": 4.84, "largest_move_of_a_slab_atom_Å": 0.33, "the_last_copy_is_bonded": "Ni to 4 Al", "the_last_copy's_wavenumbers_cm-1": "132 157 178", "structure_Å": "Ni 2.27 7.72 1.42; Ni 5.72 5.66 1.42; Ni 9.18 3.59 1.42; Ni 0.91 1.53 1.42; Ni -1.19 9.78 1.42; Ni -0.52 6.97 1.41; Ni 2.93 4.91 1.41; Ni 6.39 2.84 1.41; Ni 4.29 11.10 1.41; Ni 7.74 9.03 1.41; Ni 0.20 4.25 1.45; Ni 3.65 2.19 1.45; Ni 7.10 0.13 1.45; Ni 5.01 8.38 1.45; Ni -3.26 6.32 1.45"}}, {"copies": 18, "per_nm²": 14.9, "each_further_copy_eV": {"rev-vdW-DF2": 0.31, "r²SCAN+rVV10": 0.41, "optB88-vdW": 0.29, "RPBE": 0.29, "range": "0.12 eV, 37% of their mean size (0.12 eV without RPBE)", "signs": "agree"}, "mean_of_all_copies_eV": {"rev-vdW-DF2": -0.07, "r²SCAN+rVV10": 0.05, "optB88-vdW": -0.09, "RPBE": -0.18}, "in_rev-vdW-DF2": {"copies_by_their_bonds": {"Ni to 4 Al": 12, "Ni to 3 Al": 2, "Ni to 4 Al and 1 Ni": 2, "Ni to 1 Al": 2}, "bonds_to_the_slab_Å": {"Ni–Al": "2.33 to 2.90", "Ni–Ni": "2.75"}, "to_the_nearest_other_copy_Å": "2.37 to 2.81", "contacts_of_bonding_length_between_copies": {"Ni–Ni": 31}, "mean_bader_charge_e": -0.84, "work_function_eV": 4.91, "largest_move_of_a_slab_atom_Å": 0.43, "the_last_copy_is_bonded": "Ni to 3 Al", "the_last_copy's_wavenumbers_cm-1": "127 219 224", "structure_Å": "Ni 2.30 7.70 1.46; Ni 5.77 5.68 1.41; Ni 8.49 2.44 2.15; Ni 0.91 1.58 1.41; Ni -1.22 9.80 1.46; Ni -0.63 6.79 1.44; Ni 2.91 4.88 1.41; Ni 6.23 2.70 1.47; Ni 9.79 0.58 1.47; Ni -3.99 9.00 1.41; Ni 0.32 4.26 1.51; Ni 3.62 2.20 1.44; Ni 7.13 0.17 1.49; Ni 5.03 8.35 1.44; Ni -3.31 6.43 1.51; Ni 7.42 4.49 2.68; Ni -0.92 2.47 2.68; Ni -2.01 4.48 2.04"}}, {"copies": 20, "per_nm²": 16.5, "each_further_copy_eV": {"rev-vdW-DF2": 0.23, "r²SCAN+rVV10": 0.2, "optB88-vdW": 0.24, "RPBE": 0.19, "range": "0.05 eV, 23% of their mean size (0.04 eV without RPBE)", "signs": "agree"}, "mean_of_all_copies_eV": {"rev-vdW-DF2": -0.04, "r²SCAN+rVV10": 0.06, "optB88-vdW": -0.06, "RPBE": -0.14}, "in_rev-vdW-DF2": {"copies_by_their_bonds": {"Ni to 4 Al": 11, "Ni to 1 Al": 4, "Ni to 4 Al and 1 Ni": 3, "Ni to 3 Al": 1, "Ni to 2 Al": 1}, "bonds_to_the_slab_Å": {"Ni–Al": "2.33 to 2.93", "Ni–Ni": "2.74 to 2.75"}, "to_the_nearest_other_copy_Å": "2.33 to 2.71", "contacts_of_bonding_length_between_copies": {"Ni–Ni": 39}, "mean_bader_charge_e": -0.75, "work_function_eV": 4.98, "moment_of_the_cell_μB": 1.61, "largest_move_of_a_slab_atom_Å": 0.42, "the_last_copy_is_bonded": "Ni to 2 Al", "the_last_copy's_wavenumbers_cm-1": "139 197 209", "structure_Å": "Ni 7.08 0.15 1.42; Ni -1.02 9.84 1.46; Ni 9.65 0.79 1.48; Ni 6.40 2.80 1.38; Ni 2.24 7.72 1.43; Ni -0.37 6.98 1.45; Ni 3.81 2.15 1.53; Ni 9.02 3.47 1.40; Ni 4.97 8.43 1.49; Ni -2.19 8.06 2.63; Ni -1.59 5.26 2.61; Ni 2.88 4.75 1.43; Ni -4.20 8.77 1.53; Ni 1.49 2.35 2.04; Ni 5.74 5.66 1.44; Ni 8.27 6.30 1.53; Ni 0.36 4.41 1.56; Ni 2.56 0.20 2.64; Ni -0.84 2.64 2.66; Ni 11.88 0.44 2.22"}}, {"copies": 25, "per_nm²": 20.7, "each_further_copy_eV": {"rev-vdW-DF2": 0.03, "r²SCAN+rVV10": 0.14, "optB88-vdW": 0.03, "RPBE": 0.1, "range": "0.11 eV, of values near zero (0.11 eV without RPBE)", "signs": "too near zero to tell"}, "mean_of_all_copies_eV": {"rev-vdW-DF2": -0.03, "r²SCAN+rVV10": 0.08, "optB88-vdW": -0.04, "RPBE": -0.09}, "in_rev-vdW-DF2": {"copies_by_their_bonds": {"Ni to 1 Al": 10, "Ni to 4 Al": 10, "Ni to 3 Al": 5}, "bonds_to_the_slab_Å": {"Ni–Al": "2.31 to 2.78"}, "to_the_nearest_other_copy_Å": "2.36 to 2.38", "contacts_of_bonding_length_between_copies": {"Ni–Ni": 75}, "mean_bader_charge_e": -0.52, "work_function_eV": 5.14, "largest_move_of_a_slab_atom_Å": 0.37, "the_last_copy_is_bonded": "Ni to 1 Al", "the_last_copy's_wavenumbers_cm-1": "170 183 221", "structure_Å": "Ni 9.62 4.33 1.98; Ni 6.16 6.39 1.98; Ni 4.97 4.39 2.34; Ni 8.42 2.33 2.34; Ni -3.21 6.40 1.57; Ni -0.94 2.35 2.59; Ni 3.87 6.48 2.59; Ni 3.70 2.27 1.57; Ni 7.16 0.21 1.57; Ni -4.18 8.69 1.57; Ni -0.73 6.62 1.57; Ni 9.63 0.44 1.57; Ni 2.73 4.56 1.57; Ni 4.81 0.20 1.98; Ni 0.25 4.34 1.57; Ni 5.06 8.46 1.57; Ni -1.94 8.52 2.34; Ni 1.35 2.27 1.98; Ni 2.71 8.46 1.98; Ni 0.16 0.26 2.34; Ni 1.51 6.45 2.34; Ni 2.52 0.29 2.59; Ni 0.42 8.54 2.59; Ni 6.18 2.50 1.57; Ni 7.32 4.42 2.59"}}, {"copies": 29, "per_nm²": 24.0, "each_further_copy_eV": {"rev-vdW-DF2": 0.55, "r²SCAN+rVV10": 0.33, "optB88-vdW": 0.58, "RPBE": 0.46, "range": "0.25 eV, 52% of their mean size (0.25 eV without RPBE)", "signs": "agree"}, "mean_of_all_copies_eV": {"rev-vdW-DF2": 0.05, "r²SCAN+rVV10": 0.11, "optB88-vdW": 0.04, "RPBE": -0.02}, "in_rev-vdW-DF2": {"copies_by_their_bonds": {"Ni to 1 Al": 11, "Ni to 4 Al": 10, "Ni to 4 Al and 1 Ni": 4, "Ni to 3 Al": 2, "no bond to the slab": 2}, "bonds_to_the_slab_Å": {"Ni–Al": "2.31 to 2.88", "Ni–Ni": "2.67 to 2.77"}, "to_the_nearest_other_copy_Å": "2.29 to 2.41", "contacts_of_bonding_length_between_copies": {"Ni–Ni": 91}, "mean_bader_charge_e": -0.49, "work_function_eV": 4.92, "moment_of_the_cell_μB": 9.07, "largest_move_of_a_slab_atom_Å": 0.37, "the_last_copy_is_bonded": "Ni to 4 Al and 1 Ni", "the_last_copy's_wavenumbers_cm-1": "153 206 235", "structure_Å": "Ni 9.84 0.79 1.30; Ni 7.22 0.14 1.53; Ni 7.34 4.57 2.66; Ni 5.36 1.15 2.77; Ni -0.79 2.33 2.79; Ni 3.48 9.41 2.79; Ni 4.98 3.68 2.74; Ni 6.00 10.29 2.82; Ni 0.20 8.94 2.73; Ni -2.33 5.71 1.99; Ni -0.12 4.34 1.64; Ni 2.04 7.90 1.53; Ni 3.52 2.17 1.53; Ni 5.53 5.72 1.54; Ni -1.49 9.98 1.43; Ni 0.92 1.48 1.27; Ni 7.47 6.96 2.06; Ni 5.27 8.32 1.62; Ni 3.15 4.73 1.52; Ni -4.00 9.24 1.42; Ni 3.71 6.81 2.72; Ni 1.68 3.21 2.76; Ni 2.38 0.59 2.94; Ni 1.46 5.82 2.71; Ni -2.17 8.08 2.67; Ni -0.36 6.91 1.52; Ni 9.19 3.39 1.44; Ni 8.38 1.70 2.95; Ni 6.68 2.63 1.46"}}], "denser_layers": "The search stopped at our limit of 24 copies a nm². The last rows may lie past any real saturation.", "unevenness": "In rev-vdW-DF2 these counts lie above patches of a thinner and a denser layer: 18 (0.46 eV a cell), 20 (0.62 eV a cell). Either the copies gather into islands, or the cell or the search missed a lower arrangement.", "lower_structures": ["In rev-vdW-DF2, with 29 in the cell, a start in which a copy rose out of contact with the slab ended 0.47 eV a cell lower, so that layer is at best metastable."], "whether_the_methods_agree_on_further_copies": {"margin_eV": 0.05, "on_each_member's_sign": {"agree": 5, "disagree": 1, "too_close_to_tell": 4}, "on_each_pair's_order": {"agree": 31, "disagree": 2, "too_close_to_tell": 12}}, "doubts": ["Some of these results are doubtful; see the notes after them."], "notes_on_the_results": {"doubts": ["The layer of 1 has a moment in r²SCAN+rVV10 that differs from rev-vdW-DF2's by over 2 μB, so that energy may include the slab's own magnetism.", "The layer of 13 has a moment in r²SCAN+rVV10 that differs from rev-vdW-DF2's by over 2 μB, so that energy may include the slab's own magnetism.", "The layer of 15 has a moment in r²SCAN+rVV10 that differs from rev-vdW-DF2's by over 2 μB, so that energy may include the slab's own magnetism.", "The layer of 18 has a moment in r²SCAN+rVV10 that differs from rev-vdW-DF2's by over 2 μB, so that energy may include the slab's own magnetism.", "The layer of 20 has a moment in r²SCAN+rVV10 that differs from rev-vdW-DF2's by over 2 μB, so that energy may include the slab's own magnetism.", "The layer of 25 has a moment in r²SCAN+rVV10 that differs from rev-vdW-DF2's by over 2 μB, so that energy may include the slab's own magnetism.", "The layer of 29 has a moment in r²SCAN+rVV10 that differs from rev-vdW-DF2's by over 2 μB, so that energy may include the slab's own magnetism."]}, "run_times": ["a search for a fragment's layers with the learned potential PET-MAD (119 atoms): 2,235 s on 16 vCPUs (Intel Xeon).", "anneals by molecular dynamics, and relaxations with a learned potential, and not DFT, 10 runs (91 to 119 atoms): 91 to 141 s each on one shared H100.", "relaxations with a learned potential, and not DFT, 10 runs (91 to 119 atoms): 1 to 3 s each on one shared H100.", "rev-vdW-DF2 relaxation of a slab in our DFT code, 41 runs (90 to 119 atoms): 31 to 1,108 s each on 16 vCPUs (AMD EPYC, Intel Xeon).", "rev-vdW-DF2 single point on a slab in our DFT code, with a search for lower electronic states, 10 runs (90 to 115 atoms): 43 to 1,943 s each on 16 vCPUs (AMD EPYC, Intel Xeon).", "r²SCAN+rVV10 single point on a slab in our DFT code, with a search for lower electronic states, 13 runs (90 to 115 atoms): 135 to 4,031 s each on 16 vCPUs (AMD EPYC, Intel Xeon).", "optB88-vdW single point on a slab in our DFT code, with a search for lower electronic states, 9 runs (90 to 115 atoms): 32 to 144 s each on 16 vCPUs (AMD EPYC, Intel Xeon).", "RPBE single point on a slab in our DFT code, with a search for lower electronic states, 9 runs (90 to 115 atoms): 27 to 113 s each on 16 vCPUs (AMD EPYC, Intel Xeon).", "rev-vdW-DF2 force constants of an adsorbate by finite differences in our DFT code, 10 runs (91 to 119 atoms): 107 to 428 s each on 16 vCPUs (AMD EPYC, Intel Xeon).", "r²SCAN+rVV10 single point on a slab in our DFT code, with a search for lower electronic states, 6 runs (103 to 119 atoms): 545 to 1,210 s each on 32 vCPUs (AMD EPYC, Intel Xeon).", "rev-vdW-DF2 single point on a slab in our DFT code, with a search for lower electronic states, 2 runs (110 to 119 atoms): 418 to 938 s each on 32 vCPUs (Intel Xeon).", "optB88-vdW single point on a slab in our DFT code, with a search for lower electronic states, 2 runs (110 to 119 atoms): 159 to 262 s each on 32 vCPUs (AMD EPYC, Intel Xeon).", "RPBE single point on a slab in our DFT code, with a search for lower electronic states, 2 runs (110 to 119 atoms): 210 to 276 s each on 32 vCPUs (AMD EPYC, Intel Xeon)."]}